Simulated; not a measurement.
{"formula": "La2MgRh4Ge3", "space_group": "P-4m2", "property": "Bader charges", "method": {"name": "r²SCAN, with Bader's analysis of the density", "program": "our DFT code", "known_error": "In our tests on over 100 crystals, our DFT code's and VASP's mean charges of an element differed by 0.01 e in the median, and by about 0.3 e at most, in perchlorates, where our DFT code's match a calculation with all the electrons."}, "notes": ["Sites are numbered by element in the order of the structure's list, and are given only where an element's atoms differ by 0.05 e or more.", "A Bader charge is not an oxidation state: in a salt it's usually smaller, and in an alloy it also counts how the atoms share the space.", "Our own script averages the atoms' charges, and gives any maximum of the density on a bond between two like atoms of a non-metal or metalloid to those atoms.", "Electrons between the atoms, as in an electride, count as an atom's unless the density has a maximum there."], "structure": {"cell": {"a": 4.207, "c": 10.647}, "sites": [["La", "2g", 0, 0.5, 0.2521], ["Mg", "1a", 0, 0, 0], ["Rh", "1c", 0.5, 0.5, 0.5], ["Rh", "1d", 0, 0, 0.5], ["Rh", "2g", 0, 0.5, 0.8581], ["Ge", "1b", 0.5, 0.5, 0], ["Ge", "2g", 0, 0.5, 0.6234]], "relaxed_in": "r²SCAN", "starting_structure": "a calculated one from the Alexandria database"}, "values": {"mean_charges_e": {"La": 1.57, "Mg": 1.53, "Rh": -1.05, "Ge": -0.16}, "charges_of_unlike_sites_e": {"Rh1": -0.63, "Rh2": -0.65, "Rh3": -1.46, "Ge1": -0.43, "Ge2": -0.03}, "mean_basin_volumes_Å3": {"La": 21.1, "Mg": 6.0, "Rh": 21.9, "Ge": 17.6}}, "ground_state": {"method": "r²SCAN", "program": "our DFT code", "energy_above_hull_meV_per_atom": 2, "magnetic_order": "none"}, "run_times": {"this_property": ["Our DFT code, r²SCAN single point with Bader charges (10 atoms, 486 k-points): 47 s on 4 vCPUs (AMD EPYC)."]}}